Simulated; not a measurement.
{"formula": "RhAu5Zn6", "space_group": "Immm", "property": "relaxed structure and formation energy", "method": {"name": "r²SCAN", "program": "dft", "known_error": "On alloys and other crystals with few anions or none in our tests, it missed measured formation enthalpies by 0.05 eV per atom and volumes by 1.5% on average. Its competing phases and elements may have used any of our builds. Put on one zero, their energies agreed within 0.13 meV per atom in nine of ten, but about one magnetic run in fifty ended in another state."}, "notes": ["A learned potential took the relaxation's first steps, and DFT finished it. No distortion of lower symmetry was looked for, except any that an order of spins or orbitals brings, so the crystal may be unstable against one.", "The values with spin–orbit coupling rest on a further run, with no atom moved. All the others leave it out.", "The hull is built from a list of measured and predicted phases of these elements, in the same method. Most of those were relaxed by a learned potential and then loosely by DFT, which in a few left the potential's cell as it was.", "In our tests the cohesive energies of 22 transition metals missed by 0.4 eV per atom on average, and a compound carries its elements' errors in proportion.", "The states at the Fermi level are averaged over about 0.1 eV.", "A label such as Au1 counts that element's sites, in the structure's order.", "The formation energy is relative to fcc Rh, fcc Au and hcp Zn.", "Our list of phases has no other structure of this formula, so none was compared."], "values": {"formation_energy_eV_per_atom": -0.261, "energy_above_hull_meV_per_atom": 29, "cohesive_energy_eV_per_atom": 2.88, "band_gap_eV": 0.0, "states_at_fermi_level_per_eV_per_atom": 0.32, "unenhanced_sommerfeld_coefficient_mJ_per_K2_per_mol_of_atoms": 0.75, "density_g_per_cm3": 13.47, "volume_Å3_per_atom": 15.21, "magnetic_order": "none", "formation_energy_with_spin_orbit_eV_per_atom": -0.267, "band_gap_with_spin_orbit_eV": 0.0, "states_at_fermi_level_with_spin_orbit_per_eV_per_atom": 0.33, "dimensions_of_bonding": 3, "is_polar": false, "nearest_neighbours_Å": {"Rh–Zn": 2.62, "Au–Zn": 2.67}, "neighbours": {"Rh": "8 Zn (4 at 2.62 and 4 at 2.66 Å) and 2 Au at 3.03 Å", "Au1": "8 Zn (4 at 2.67 and 4 at 2.74 Å), 2 Rh at 3.03 Å and 4 Au at 3.19 Å", "Au2": "8 Zn (4 at 2.72, 2 at 2.73 and 2 at 2.78 Å) and 6 Au (2 at 3.03, 2 at 3.13 and 2 at 3.19 Å)", "Au3": "8 Zn (4 at 2.68, 2 at 2.69 and 2 at 2.77 Å) and 4 Au (2 at 3.03 and 2 at 3.13 Å)", "Zn1": "2 Rh at 2.66 Å, 6 Au (2 at 2.69, 2 at 2.74 and 2 at 2.78 Å) and 6 Zn (1 at 2.88, 4 at 3.11 and 1 at 3.19 Å)", "Zn2": "1 Rh at 2.62 Å, 7 Au at 2.67 to 2.77 Å and 4 Zn (1 at 2.96 and 3 at 3.11 Å)"}, "lowest_mixture_of_other_formulas": [{"formula": "AuZn", "space_group": "P2_13", "share_of_atoms": 0.667, "formation_energy_eV_per_atom": -0.232, "structure_is_by_analogy": true}, {"formula": "RhAuZn2", "space_group": "P4/mmm", "share_of_atoms": 0.333, "formation_energy_eV_per_atom": -0.406, "structure_is_from": "OQMD"}], "energy_above_that_mixture_meV_per_atom": 29}, "structure": {"cell": {"a": 4.464, "b": 6.068, "c": 13.473}, "sites": [["Rh", "2a", 0, 0, 0], ["Au", "2d", 0.5, 0, 0.5], ["Au", "4i", 0, 0, 0.3312], ["Au", "4j", 0.5, 0, 0.1689], ["Zn", "4h", 0, 0.2627, 0.5], ["Zn", "8l", 0, 0.244, 0.1608]], "relaxed_in": "r²SCAN", "before_relaxation": {"source": "a calculated one from the Alexandria database", "space_group": "Immm", "cell": {"a": 4.493, "b": 6.228, "c": 13.544}, "sites": [["Rh", "2a", 0, 0, 0], ["Au", "2d", 0.5, 0, 0.5], ["Au", "4i", 0, 0, 0.3314], ["Au", "4j", 0.5, 0, 0.1689], ["Zn", "4h", 0, 0.2621, 0.5], ["Zn", "8l", 0, 0.2439, 0.161]]}}, "notes_on_the_results": {"notes": ["The AuZn in the mixture lies 10 meV per atom below a measured form, which is in space group Pm-3m (COD 1510322).", "No lower state came from starting with parallel or opposed spins."]}, "run_times": {"relaxation_and_ground_state": ["The learned potential PET-MAD, first guess at the structure, which DFT may not use (12 atoms): 17 s on 4 vCPUs (AMD EPYC).", "r²SCAN single point, 9 runs (12 atoms): from 10 s (48 k-points, spin-polarised) to 24 s (480 k-points) on 4 vCPUs (AMD EPYC), summing to 2.3 min.", "r²SCAN single point, 4 runs (24 atoms, spin-polarised, light settings): from 17 s (100 k-points) to 25 s (120 k-points) on 16 vCPUs (AMD EPYC), summing to 88 s.", "r²SCAN relaxation, 2 runs (12 atoms, 6 steps): 11 s (192 k-points) and 20 s (480 k-points) on 16 vCPUs (AMD EPYC).", "r²SCAN single point with band energies (12 atoms, 243 k-points, bands at 220 k-points): 14 s on 16 vCPUs (AMD EPYC).", "r²SCAN single point with density of states (12 atoms, 135 k-points, 1,080-point k-mesh for the density of states): 13 s on 16 vCPUs (AMD EPYC).", "r²SCAN+SOC single point with density of states (12 atoms, 135 k-points, 1,080-point k-mesh for the density of states): 44 s on 16 vCPUs (AMD EPYC).", "Together these used 61 vCPU-minutes."]}}